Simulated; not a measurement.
{"formula": "YCuZn", "space_group": "P-6m2", "property": "relaxed structure and formation energy", "method": {"name": "r²SCAN", "program": "dft", "known_error": "On alloys and other crystals with few anions or none in our tests, it missed measured formation enthalpies by 0.05 eV per atom and volumes by 1.5% on average. Its competing phases and elements may have used any of our builds. Put on one zero, their energies agreed within 0.13 meV per atom in nine of ten, but about one magnetic run in fifty ended in another state."}, "notes": ["A learned potential took the relaxation's first steps, and DFT finished it. No distortion of lower symmetry was looked for, except any that an order of spins or orbitals brings, so the crystal may be unstable against one.", "The hull is built from a list of measured and predicted phases of these elements, in the same method. Most of those were relaxed by a learned potential and then loosely by DFT, which in a few left the potential's cell as it was.", "In our tests the cohesive energies of 22 transition metals missed by 0.4 eV per atom on average, and a compound carries its elements' errors in proportion.", "The states at the Fermi level are averaged over about 0.1 eV.", "The formation energy is relative to hcp Y (ferromagnetic in r²SCAN, unlike the real metal; the moments lower that metal by about 40 meV per Y atom), fcc Cu and hcp Zn."], "structure": {"cell": {"a": 4.285, "c": 3.622}, "sites": [["Y", "1a", 0, 0, 0], ["Cu", "1d", "1/3", "2/3", 0.5], ["Zn", "1f", "2/3", "1/3", 0.5]], "relaxed_in": "r²SCAN", "before_relaxation": {"source": "a calculated one from the Alexandria database", "space_group": "P-6m2", "cell": {"a": 4.335, "c": 3.612}, "sites": [["Y", "1a", 0, 0, 0], ["Cu", "1d", "1/3", "2/3", 0.5], ["Zn", "1f", "2/3", "1/3", 0.5]]}}, "values": {"formation_energy_eV_per_atom": -0.327, "energy_above_hull_meV_per_atom": 21, "cohesive_energy_eV_per_atom": 3.49, "band_gap_eV": 0.0, "states_at_fermi_level_per_eV_per_atom": 0.74, "unenhanced_sommerfeld_coefficient_mJ_per_K2_per_mol_of_atoms": 1.75, "density_g_per_cm3": 6.28, "volume_Å3_per_atom": 19.2, "magnetic_order": "none", "dimensions_of_bonding": 3, "is_polar": false, "nearest_neighbours_Å": {"Cu–Zn": 2.47, "Y–Cu": 3.07}, "neighbours": {"Y": "6 Cu at 3.07 Å, 6 Zn at 3.07 Å and 2 Y at 3.62 Å", "Cu": "3 Zn at 2.47 Å and 6 Y at 3.07 Å", "Zn": "3 Cu at 2.47 Å and 6 Y at 3.07 Å"}, "shortest_distances_of_other_pairs_Å": {"Cu–Cu": 3.62, "Zn–Zn": 3.62}, "lowest_mixture_of_other_formulas": [{"formula": "YCu2", "space_group": "Imma", "share_of_atoms": 0.5, "formation_energy_eV_per_atom": -0.244, "structure_is_from": "the Materials Project"}, {"formula": "YZn2", "space_group": "Imma", "share_of_atoms": 0.5, "formation_energy_eV_per_atom": -0.453, "structure_is_by_analogy": true}], "energy_above_that_mixture_meV_per_atom": 21}, "notes_on_the_results": {"notes": ["Another structure of this formula, one built by analogy with a form of YMgCu, in space group P-62m, lies 12 meV per atom below the crystal. That structure has a formation energy of −0.339 eV per atom and 18.6 Å³ per atom, and is listed with 9 atoms in its primitive cell. On its own mesh of k-points, that structure's gap is zero in r²SCAN.", "No lower state came from starting with parallel or opposed spins. The first, coarse run had moments, which died in the relaxation."]}, "run_times": {"relaxation_and_ground_state": ["The learned potential PET-MAD, first guess at the structure, which DFT may not use (3 atoms): 11 s on 4 vCPUs (AMD EPYC).", "r²SCAN single point, 9 runs: from 3 s (3 atoms, 189 k-points, spin-polarised) to 12 s (6 atoms, 320 k-points, spin-polarised, light settings) on 4 vCPUs (AMD EPYC), summing to 50 s.", "r²SCAN relaxation (3 atoms, 891 k-points, spin-polarised, 5 steps): 9 s on 4 vCPUs (AMD EPYC).", "r²SCAN relaxation (3 atoms, 4,608 k-points, 5 steps): 12 s on 16 vCPUs (Intel Xeon).", "r²SCAN single point with band energies (3 atoms, 891 k-points, bands at 282 k-points): 6 s on 4 vCPUs (AMD EPYC).", "Together these used 8.3 vCPU-minutes."]}}